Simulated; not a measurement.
{"formula": "Sr3CaO4", "space_group": "Pm-3m", "property": "band gap", "method": {"name": "HSE06, without phonons or spin–orbit coupling, but for the values that name the coupling", "program": "dft", "known_error": "In our tests on four oxides of alkali or alkaline-earth metals to which it gave over 4 eV, HSE06 was 1.0 to 1.7 eV narrower than the measured band gap."}, "notes": ["In hindsight, the tests on four oxides probably overstate HSE06's error by about a fifth, since for Li₂O and CaO they set its indirect gap against a measured one that is probably direct. With its direct gaps for those two, HSE06 is about 0.8 to 1.35 eV too narrow."], "caution": "The crystal's structure or ground state is in some doubt; see the notes after the results.", "values": {"band_gap_eV": 4.86, "gap_type": "direct", "valence_top_at": "Γ", "conduction_bottom_at": "Γ", "least_direct_gap_eV": 4.86, "band_gap_with_spin_orbit_eV": 4.84}, "structure": {"cell": {"a": 5.082}, "sites": [["Sr", "3c", 0, 0.5, 0.5], ["Ca", "1a", 0, 0, 0], ["O", "1b", 0.5, 0.5, 0.5], ["O", "3d", 0.5, 0, 0]], "relaxed_in": "r²SCAN", "starting_structure": "a calculated one from the Materials Project"}, "ground_state": {"method": "r²SCAN", "program": "dft", "energy_above_hull_meV_per_atom": 37, "band_gap_eV": 3.82, "magnetic_order": "none"}, "notes_on_the_results": {"notes": ["The gap with spin–orbit coupling is HSE06's, less the 0.02 eV that the coupling takes from the gap in r²SCAN on this structure.", "The remaining notes are on the crystal's structure and ground state.", "Another structure of this formula, one from Alexandria in space group Cmmm, lies 11 meV per atom below the crystal."]}, "run_times": {"this_property": ["HSE06 single point with band energies (8 atoms, 54 k-points, bands at 2 k-points): 7 s on 16 vCPUs (AMD EPYC).", "r²SCAN+SOC single point with band energies (8 atoms, 5×5×5 k-mesh, with a search for the band edges over many further k-points): 3 s on 16 vCPUs (AMD EPYC).", "Together these used 2.7 vCPU-minutes.", "Of these, the runs added for a study of the band edges with spin–orbit coupling (methods run: r²SCAN+SOC) used 48 vCPU-seconds.", "A calculation may also rest on runs that weren't added for it."]}}